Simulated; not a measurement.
{"formula": "SrMgSbF", "space_group": "P4/nmm", "property": "orbital make-up of the electronic states", "method": {"name": "r²SCAN, with Löwdin's projections of the states", "program": "our DFT code", "known_error": "In our tests on 61 crystals, our DFT code and VASP agreed within 0.05 eV on a centre and 1 point on a share nine times in ten, but another choice of orbitals often changes a share by 10 to 60% of itself, and typically moves a centre by 0.1 eV, or by 0.3 for an early metal's d and 0.7 for a metal's p."}, "notes": ["Our DFT code projects the states on free atoms' orbitals, made orthogonal by Löwdin's method, and our own script averages over energy, so counts and shares are approximate.", "A shell's centre is the mean energy of the middle 80% of its filled states, over all its element's atoms, and its marks are the means around their 10% and 90% points. Its count includes its share of the bonds, so a formally empty shell has one too.", "What a shell has below the lowest energy that is counted, as in the 2s bands of N, O and F, is left out, so its count can be short.", "Energies are from the valence-band top, and states are counted down to −12 eV, or −17 for Sb 5s. A shell may have gaps between its marks, so its centre is a mean and needn't be a level. Weight in a distant band can pull a mark far out, and the centre too.", "The shares of the highest filled and the lowest empty state are means over any states that are degenerate with them. Those within 0.3 eV can differ, since a flatter band nearby can outweigh that state.", "The empty d shell of Sr is projected on for the shares, and not for the counts.", "The d shell of Sr is wide enough to take in part of the neighbours' states, so its weight in the filled states can be too high.", "These states are calculated without spin–orbit coupling, which would split Sb 5p.", "The remaining notes are on the crystal's structure and ground state.", "The gap in r²SCAN is typically 20 to 30% too narrow, by our tests.", "With spin–orbit coupling a gap in r²SCAN is usually too narrow, so it needn't be nearer the real one than the gap without."], "caution": "Some of these results are doubtful; see the notes after them.", "structure": {"origin_choice": 2, "cell": {"a": 4.467, "c": 9.442}, "sites": [["Sr", "2c", 0.25, 0.25, 0.3725], ["Mg", "2a", 0.75, 0.25, 0], ["Sb", "2c", 0.25, 0.25, 0.8121], ["F", "2b", 0.75, 0.25, 0.5]], "relaxed_in": "r²SCAN", "starting_structure": "a calculated one from the Alexandria database"}, "values": {"filled_shells": {"Sb 5s": {"electrons_per_atom": 1.8, "centre_eV": -8.68, "lower_mark_eV": -9.2, "upper_mark_eV": -6.1}, "Sb 5p": {"electrons_per_atom": 4.9, "centre_eV": -1.66, "lower_mark_eV": -3.4, "upper_mark_eV": -0.5}, "F 2p": {"electrons_per_atom": 5.8, "centre_eV": -5.95, "lower_mark_eV": -6.3, "upper_mark_eV": -5.6}}, "shares_within_0.3_eV_of_the_valence_band_top_percent": {"Sb 5p": 88, "Sr 4d": 8, "F 2p": 1, "the rest": 4}, "shares_within_0.3_eV_of_the_conduction_band_bottom_percent": {"Sr 4d": 34, "Sb 5p": 3, "Sb 5s": 2, "F 2p": 2, "the rest": 58}, "shares_of_the_highest_filled_state_percent": {"Sb 5p": 91, "Sr 4d": 7, "the rest": 2}, "shares_of_the_lowest_empty_state_percent": {"Sr 4d": 27, "Sb 5s": 2, "F 2p": 1, "the rest": 69}}, "ground_state": {"method": "r²SCAN", "program": "our DFT code", "energy_above_hull_meV_per_atom": 24, "magnetic_order": "none"}, "notes_on_the_results": {"notes": ["The rest of the states lies in shells that aren't named, such as most elements' outer s, or in no orbital, as between the atoms. At the conduction-band bottom it is so large that the named shells are a poor description. Most metals' empty p shells aren't projected on, so their neighbours' counts and shares take in part of that weight."]}, "run_times": {"this_property": ["Our DFT code, r²SCAN single point with density of states, 2 runs (8 atoms, 108 k-points, 1,014-point k-mesh for the density of states): 9 to 13 s each on 16 vCPUs (AMD EPYC).", "Of these, the runs added for the analysis of the shells (methods run: r²SCAN) used 3.5 vCPU-minutes.", "Of these, the runs added for the analysis of the band edges (methods run: r²SCAN) used 2.4 vCPU-minutes.", "A calculation may also rest on runs that weren't added for it."]}}